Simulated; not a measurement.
{"formula": "KLiSO4", "space_group": "P31c", "property": "piezoelectric response", "method": {"name": "r²SCAN, from the Berry phases and stresses of strained cells, the Born charges and the vibrations at Γ, at 0 K", "program": "dft", "known_error": "In our tests of r²SCAN on three crystals like wurtzite, d₃₃ was 2 to 20% from the measured one, and a soft crystal's coefficients, or those whose electrons' and atoms' parts largely cancel, can be much further off."}, "notes": ["The coefficients are the independent ones of one domain, in Voigt's notation, with x along a and y in the plane of a and b. e is for a held strain, and d for a free crystal. Both change sign in the inverted crystal.", "The remaining notes are on the crystal's structure and ground state.", "The gap in r²SCAN is typically 20 to 30% too narrow, by our tests."], "caution": "Some of these results are doubtful; see the notes after them.", "values": {"largest_longitudinal_e_C_per_m2": 0.21, "largest_longitudinal_d_pC_per_N": null, "largest_shear_d_pC_per_N": null, "size_of_hydrostatic_d_pC_per_N": 0.9, "largest_longitudinal_g_mV_m_per_N": null, "largest_thickness_coupling_k2_percent": 1.1, "largest_shear_thickness_coupling_k2_percent": 2.6, "largest_clamped_film_e31f_C_per_m2": 0.18, "largest_harvesting_figure_GPa": 0.71, "e_C_per_m2": {"e11": 0.09, "e15": 0.1, "e31": 0.11, "e33": -0.21}, "d_pC_per_N": null, "elastic_constants_GPa": {"C11": 50.0, "C12": 38.8, "C13": 24.3, "C33": 84.4, "C44": 23.3, "C15": 6.1}}, "structure": {"cell": {"a": 5.11, "c": 8.706}, "sites": [["K", "2a", 0, 0, 0], ["Li", "2b", "1/3", "2/3", 0.1872], ["S", "2b", "1/3", "2/3", 0.7983], ["O", "2b", "1/3", "2/3", 0.9684], ["O", "6c", 0.0574, 0.3946, 0.7432]], "relaxed_in": "r²SCAN", "starting_structure": "a calculated one from the Materials Project"}, "ground_state": {"method": "r²SCAN", "program": "dft", "energy_above_hull_meV_per_atom": 0, "magnetic_order": "none"}, "notes_on_the_results": {"notes": ["Strain coefficients, for a free crystal, as calculated but too unsure to count: d₁₁ = 7.9, d₁₅ = 0.3, d₃₁ = 2.3 and d₃₃ = −3.8 pC/N.", "The longitudinal e is largest in size along c, at −0.21 C/m². Of that, −0.21 comes from the electrons with the atoms held, and 0.00 from the atoms' shifts.", "A plate's most nearly longitudinal thickness vibration has a coupling k² of up to 1.1%, with the plate's normal along c. Along it, the static permittivity with the cell held is 5.2, and the stiffness against stretching is 84 GPa. A shear thickness vibration's k² is up to 2.6%, with the normal along (x, y, z) = (0.62, 0.00, 0.79). Its motion is along (x, y, z) = (0.84, 0.00, −0.55), with an e of 0.17 C/m² in size and a stiffness at zero field of 22.6 GPa. The static permittivity along that normal is 5.2.", "In a film that its substrate holds in the plane, the transverse coefficient e₃₁,f, which is the charge on its faces for a stretch in the plane, is up to 0.18 C/m² in size, with the film's normal along (x, y, z) = (−0.84, 0.00, 0.54). With that normal, e₃₁,f is −0.18 C/m² for a stretch along (x, y, z) = (0.54, 0.00, 0.84), against +0.10 for one across that. Of the −0.18, −0.20 comes from the electrons with the atoms held, and +0.02 from the atoms' shifts. The harvesting figure e₃₁,f²/ε is up to 0.71 GPa, with the normal along (x, y, z) = (−0.84, 0.00, 0.54), where the film's relative permittivity is 5.2.", "The strain coefficients d are too unsure to count one by one, since together they would change by more than a quarter with C₁₁, C₂₂, … C₆₆ each 1 GPa stiffer and the vibrations stiffer by their likely error. Most of that change comes from the vibrations, the lowest of which is at 40 cm⁻¹. So stiffened, the largest longitudinal d would be 5.4 pC/N, a plate's largest voltage coefficient g would be 117 mV m/N and the largest shear coefficient would be 9.6 pC/N. The hydrostatic coefficient, which is the polarisation that an equal pressure on all sides gives, is less sensitive, and is 0.9 pC/N in size. For a field along the polar axis, in whichever sense gives the larger result, the least of the three principal strain coefficients is −2.7 pC/N.", "Those oversensitive figures came out as follows: the largest longitudinal d 8.1 pC/N, a plate's largest g 172.5 mV m/N and the largest shear coefficient 15.9 pC/N.", "The remaining notes are on the crystal's structure and ground state.", "The crystal's relaxation began in space group Cc with 14 atoms in the primitive cell, and ended within 0.03 Å of the higher symmetry of space group P31c."]}, "run_times": {"this_property": ["r²SCAN DFPT Γ-point phonons, permittivity and Born charges with their ground state (14 atoms, 48 k-points, further k-points of its own for the field's response): 21 s on 16 vCPUs (AMD EPYC).", "r²SCAN single point with Berry-phase polarisation, 9 runs (14 atoms, 75 k-points): 15 to 27 s each on 4 vCPUs (Intel Xeon), summing to 3.0 min.", "Together these used 17 vCPU-minutes."]}}